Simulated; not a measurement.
{"formula": "CsAt2F", "space_group": "P4/mmm", "property": "relaxed structure and formation energy", "method": {"name": "r²SCAN+rVV10", "program": "our DFT code", "known_error": "On compounds with a large volume per atom in our tests, it missed measured formation enthalpies by 0.06 eV per atom and volumes by 1.7% on average."}, "notes": ["A learned potential took the relaxation's first steps, and DFT finished it. No distortion of lower symmetry was looked for, except any that an order of spins or orbitals brings, so the crystal may be unstable against one.", "The values with spin–orbit coupling rest on a further run, with no atom moved. All the others leave it out. In our tests on six compounds, our DFT code and VASP differed by 0.01 eV per atom on average in the coupling's effect on the formation energy.", "The hull is built from a list of measured and predicted phases of these elements, in the same method. Most of those were relaxed by a learned potential and then loosely by DFT, which in a few left the potential's cell as it was.", "The formation energy is relative to bcc Cs, solid At₂ (a calculated form, as the solid has never been made) and F₂ molecules.", "Our list of phases has no other structure of this formula, so none was compared.", "Nearly all the compounds of At from which the hull is built are copies of like elements' compounds, so a missing competing phase is likelier than usual.", "Spin–orbit coupling, left out unless a result names it, is strong in At. In our r²SCAN tests it raised four astatides' formation energies by 0.2 eV per At atom, lowered KAtF₄'s by as much, and narrowed the astatides' gaps by up to 0.9 eV.", "Astatine has no stable isotope, so this crystal is radioactive.", "Its two gaps alone don't show whether spin–orbit coupling has inverted the bands.", "With spin–orbit coupling a gap in r²SCAN+rVV10 is usually too narrow, unless the bands are inverted, so it needn't be nearer the real one than the gap without."], "caution": "Some of these results are doubtful; see the notes after them.", "values": {"formation_energy_eV_per_atom": -1.435, "energy_above_hull_meV_per_atom": 30, "band_gap_eV": 0.91, "gap_is_direct": false, "least_direct_gap_eV": 1.08, "density_g_per_cm3": 6.03, "volume_Å3_per_atom": 39.35, "magnetic_order": "none", "formation_energy_with_spin_orbit_eV_per_atom": -1.401, "band_gap_with_spin_orbit_eV": 0.45, "least_direct_gap_with_spin_orbit_eV": 0.45, "dimensions_of_bonding": 3, "is_polar": false, "nearest_neighbours_Å": {"At–F": 2.63, "Cs–F": 3.1}, "neighbours": {"Cs": "4 F at 3.10 Å and 8 At at 4.07 Å", "At": "1 F at 2.63 Å, 1 At at 2.92 Å (F–At–At 180°) and 4 Cs at 4.07 Å", "F": "2 At at 2.63 Å (180° apart) and 4 Cs at 3.10 Å"}, "lowest_mixture_of_other_formulas": [{"formula": "CsAt4", "space_group": "P2_1/c", "share_of_atoms": 0.595, "formation_energy_eV_per_atom": -0.68, "structure_is_by_analogy": true}, {"formula": "CsF", "space_group": "Fm-3m", "share_of_atoms": 0.214, "formation_energy_eV_per_atom": -2.919, "structure_is_from": "the Materials Project"}, {"formula": "CsAtF6", "space_group": "R-3", "share_of_atoms": 0.191, "formation_energy_eV_per_atom": -2.281, "structure_is_by_analogy": true}], "energy_above_that_mixture_meV_per_atom": 30}, "structure": {"cell": {"a": 4.387, "c": 8.178}, "sites": [["Cs", "1a", 0, 0, 0], ["At", "2h", 0.5, 0.5, 0.3217], ["F", "1c", 0.5, 0.5, 0]], "relaxed_in": "r²SCAN+rVV10", "before_relaxation": {"source": "a guess, made by putting other elements into another crystal's structure, with its cell estimated from like compounds, by learned potentials and a fit to DFT's volumes", "space_group": "P4/mmm", "cell": {"a": 4.49, "c": 8.174}, "sites": [["Cs", "1a", 0, 0, 0], ["At", "2h", 0.5, 0.5, 0.3209], ["F", "1c", 0.5, 0.5, 0]]}}, "notes_on_the_results": {"notes": ["The relaxed crystal is itself among the listed phases, one built by analogy with a form of CsBr₂F.", "No moments survive from a start with parallel spins.", "The band gap is indirect, from R to Z. The least direct gap lies at Z.", "At its size, the gap in r²SCAN+rVV10 is typically 20 to 40% too narrow, by our tests, and can be under half the real one."]}, "run_times": {"relaxation_and_ground_state": ["The learned potential PET-MAD, first guess at the structure, which DFT may not use (4 atoms): 15 s on 4 vCPUs (AMD EPYC).", "Our DFT code, r²SCAN+rVV10 single point, 2 runs (4 atoms, 75 k-points): 9 s and 24 s (spin-polarised) on 4 vCPUs (Intel Xeon).", "Our DFT code, r²SCAN+rVV10 relaxation, 2 runs (4 atoms): 92 s (294 k-points, 9 steps) and 2.0 min (75 k-points, 17 steps) on 4 vCPUs (Intel Xeon).", "Our DFT code, r²SCAN+rVV10 single point with band energies, 2 runs (4 atoms, 64 k-points): 10 s (bands at 28 k-points) and 15 s (bands at 65 k-points) on 4 vCPUs (Intel Xeon).", "Our DFT code, r²SCAN+rVV10+SOC single point with band energies (4 atoms, 75 k-points, bands at 11 k-points): 42 s on 4 vCPUs (Intel Xeon).", "Our DFT code, r²SCAN+rVV10+SOC single point with band energies (4 atoms, 75 k-points, with a search for the band edges over many further k-points): 57 s on 16 vCPUs (Intel Xeon).", "Together these used 37 vCPU-minutes."]}}